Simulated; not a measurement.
{"formula": "LiSrNpO5", "space_group": "C2/c", "property": "electric field gradients and quadrupole couplings", "method": {"name": "r²SCAN", "program": "dft", "known_error": "In our tests on 74 crystals, 83 quadrupole couplings of various elements lay typically 10% from the measured ones, and within 25% four times in five, though small ones can be far off."}, "notes": ["The gradients are for atoms at rest. Vzz is the tensor's principal value of largest size. A coupling is the size of eQVzz/h, for the isotope's tabulated quadrupole moment Q (Stone, IAEA, INDC(NDS)-0833, 2021). A site's number counts its element's sites in the structure's order. The gradients are calculated with harder PAW data than usual, which can change the gradients at elements other than Np by about a tenth.", "Spin–orbit coupling is left out, which can move the gradients at and beside Np. In our tests it moved some heavy elements' by next to nothing, and Bi's in Bi₂Se₃ by over half.", "The remaining notes are on the crystal's structure and ground state.", "Where empty 5f levels set the gap, that in r²SCAN can be far narrower than a hybrid functional's, and we haven't tested it against measurement.", "With spin–orbit coupling a gap in r²SCAN is usually too narrow, so it needn't be nearer the real one than the gap without."], "caution": "Some of these results are doubtful; see the notes after them.", "structure": {"cell": {"a": 7.002, "b": 9.461, "c": 8.068, "beta": 116.14}, "sites": [["Li", "4e", 0, 0.0579, 0.25], ["Sr", "4e", 0, 0.4204, 0.25], ["Np", "4c", 0.25, 0.25, 0], ["O", "4e", 0, 0.677, 0.25], ["O", "8f", 0.0483, 0.2001, 0.0918], ["O", "8f", 0.2479, 0.4444, 0.0898]], "relaxed_in": "r²SCAN", "starting_structure": "a calculated one from the Alexandria database"}, "values": {"sites": {"Li": {"Vzz_1e21_V_per_m2": 0.069, "asymmetry": 0.61, "isotope": "7Li", "quadrupole_coupling_size_MHz": 0.067, "highest_NQR_line_MHz": 0.035}, "Sr": {"Vzz_1e21_V_per_m2": 12.8, "asymmetry": 0.37, "isotope": "87Sr", "quadrupole_coupling_size_MHz": 94.7, "highest_NQR_line_MHz": 15.6}, "Np": {"Vzz_1e21_V_per_m2": -55.2, "asymmetry": 0.46, "Vzz_axis": "at 88° to its shortest bond (to O)"}, "O1": {"Vzz_1e21_V_per_m2": 3.76, "asymmetry": 0.51, "isotope": "17O", "quadrupole_coupling_size_MHz": 2.32, "highest_NQR_line_MHz": 0.667}, "O2": {"Vzz_1e21_V_per_m2": 3.5, "asymmetry": 0.38, "isotope": "17O", "quadrupole_coupling_size_MHz": 2.16, "highest_NQR_line_MHz": 0.632}, "O3": {"Vzz_1e21_V_per_m2": 3.2, "asymmetry": 0.84, "isotope": "17O", "quadrupole_coupling_size_MHz": 1.98, "highest_NQR_line_MHz": 0.537}}}, "ground_state": {"method": "r²SCAN", "program": "dft", "energy_above_hull_meV_per_atom": 44, "magnetic_order": "none"}, "notes_on_the_results": {"notes": ["Where the asymmetry is near 1, Vzz's sign and axis say little."]}, "run_times": {"this_property": ["r²SCAN single point with electric field gradients (16 atoms, 180 k-points, 800 eV cutoff): 23 s on 16 vCPUs (Intel Xeon)."]}}